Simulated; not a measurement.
{"formula": "Sr2Mg3", "space_group": "Fdd2", "property": "electric field gradients and quadrupole couplings", "method": {"name": "r²SCAN", "program": "dft", "known_error": "In our tests on 74 crystals, 83 quadrupole couplings of various elements lay typically 10% from the measured ones, and within 25% four times in five, though small ones can be far off."}, "notes": ["The gradients are for atoms at rest. Vzz is the tensor's principal value of largest size. A coupling is the size of eQVzz/h, for the isotope's tabulated quadrupole moment Q (Stone, IAEA, INDC(NDS)-0833, 2021). A site's number counts its element's sites in the structure's order."], "caution": "Some of these results are doubtful; see the notes after them.", "structure": {"cell": {"a": 11.391, "b": 18.467, "c": 6.738}, "sites": [["Sr", "16b", 0.0804, 0.2013, 0], ["Mg", "8a", 0, 0, 0.2213], ["Mg", "16b", 0.0793, 0.1233, 0.4986]], "relaxed_in": "r²SCAN", "starting_structure": "a calculated one from the Alexandria database"}, "values": {"sites": {"Sr": {"Vzz_1e21_V_per_m2": 1.99, "asymmetry": 0.6, "isotope": "87Sr", "quadrupole_coupling_size_MHz": 14.7, "highest_NQR_line_MHz": 2.37}, "Mg1": {"Vzz_1e21_V_per_m2": 0.43, "asymmetry": 0.99, "isotope": "25Mg", "quadrupole_coupling_size_MHz": 2.08, "highest_NQR_line_MHz": 0.552}, "Mg2": {"Vzz_1e21_V_per_m2": 0.59, "asymmetry": 0.56, "Vzz_axis": "at 71° to its shortest bond (to Mg)", "isotope": "25Mg", "quadrupole_coupling_size_MHz": 2.85, "highest_NQR_line_MHz": 0.812}}}, "ground_state": {"method": "r²SCAN", "program": "dft", "energy_above_hull_meV_per_atom": 69, "magnetic_order": "none"}, "notes_on_the_results": {"notes": ["At Mg2, a coarser mesh of k-points changes the gradient by 5%.", "At Sr, a coarser mesh of k-points may change the gradient by up to a quarter, or by 0.04 × 10²¹ V/m² where it is small.", "Where the asymmetry is near 1, Vzz's sign and axis say little."]}, "run_times": {"this_property": ["r²SCAN single point with electric field gradients, 2 runs (10 atoms): 18 s (600 k-points) and 28 s (1,152 k-points) on 16 vCPUs (AMD EPYC)."]}}